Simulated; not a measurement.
{"formula": "HgCdS2", "space_group": "Pmn2_1", "property": "lattice thermal conductivity", "of": {"temperature_K": 300}, "method": {"name": "the phonons' Boltzmann equation with three-phonon, four-phonon and isotope scattering, and wave-like tunnelling between branches, on forces from r²SCAN+rVV10", "program": "The DFT code, phono3py 4.13 and FourPhonon 1.3, with our own scripts for the force constants", "known_error": "In our test of r²SCAN near 300 K on 7 crystals with such strongly damped phonons, it was typically a factor of 1.4 from the measured value, and mostly too low."}, "notes": ["Hg and Cd are ordered here on sites with like surroundings, over which a real sample may mix them at random. The conductivity is the ordered model's. Scattering by disorder is left out, so the disordered alloy's may be several times lower, above all where it mixes unlike masses.", "The conductivity is a mean over directions, for the perfect lattice as it is at 0 K, whether or not that survives to this temperature.", "The force constants were fitted to the forces in 178 randomly displaced supercells, with Born charges found by perturbation theory with r²SCAN.", "The strongest bonds set the cubic forces' share, which says little of a loosely held atom.", "The carriers' medians are weighted by the heat that each mode carries, and that of the free path needn't be the product of the other two. These medians follow whichever modes still carry the heat, so more scattering can raise them.", "Branches are counted from the lowest at each wavevector.", "The phonons' mesh has 1,377 wavevectors, and a listed mode's share of the heat is that of all its equivalent wavevectors together. The modes nearest Γ also stand for the longer waves that the mesh misses, so their shares, and those of the lowest frequencies, depend on the mesh. The four-phonon rates are sampled at random, so the lifetime and share of a mode that is scattered mostly that way can be far off.", "Tunnelling between branches is in the conductivity, and is left out of the shares of the heat and of the medians.", "The grains' walls are taken to scatter every phonon. The values by axis within one grain have the bulk crystal's tunnelling.", "Wavevectors q are in the reciprocal axes of the conventional cell.", "The values leave out spin–orbit coupling.", "The remaining notes are on the crystal's structure and ground state.", "Without spin–orbit coupling, a narrow gap in r²SCAN+rVV10 of a compound of Sb, Te, Hg or Tl can be too wide as well as too narrow."], "caution": "Some of these results are doubtful; see the notes after them.", "values": {"conductivity_W_per_m_K": 0.96, "conductivity_by_axis_W_per_m_K": {"a": 1.2, "b": 0.67, "c": 1.0}, "isotopically_pure_conductivity_W_per_m_K": 0.96, "conductivity_in_100_nm_grains_W_per_m_K": 0.83, "conductivity_by_axis_within_one_100_nm_grain_W_per_m_K": {"a": 1.1, "b": 0.58, "c": 0.86}, "frequency_below_which_heat_is_carried_in_100_nm_grains_cm-1": {"50%": 56, "90%": 117}, "percent_of_heat_by_the_lowest_three_branches_in_100_nm_grains": 23, "lattice_thermal_diffusivity_mm2_per_s": 0.63, "isochoric_heat_capacity_MJ_per_m3_K": 1.53, "heat_carriers": {"median_free_path_nm": 6.2, "median_speed_km_per_s": 1.2, "median_lifetime_ps": 4.3, "percent_of_heat_capacity_that_carries_half_the_heat": 3.4}, "frequency_below_which_heat_is_carried_cm-1": {"50%": 51, "90%": 114}, "percent_of_heat_by_frequency_cm-1": {"0 to 20": 25, "20 to 40": 15, "40 to 60": 20, "60 to 80": 15, "80 to 100": 12, "100 to 120": 5, "120 to 140": 3, "over 140": 5}, "percent_of_heat_by_branch": {"1": 14, "2": 14, "3": 2, "4": 4, "5": 5, "6": 5, "7 to 24": 56}, "modes_that_carry_the_most_heat": [{"branch": 2, "at": "q = (0, 1/9, 1/9)", "equivalent_wavevectors": 4, "frequency_cm-1": 13, "speed_km_per_s": 2.1, "lifetime_ps": 48, "percent_of_heat": 2.5}, {"branch": 2, "at": "q = (1/17, 0, 1/9)", "equivalent_wavevectors": 4, "frequency_cm-1": 12, "speed_km_per_s": 2.0, "lifetime_ps": 32, "percent_of_heat": 1.5}, {"branch": 1, "at": "q = (1/17, 0, 0)", "equivalent_wavevectors": 2, "frequency_cm-1": 7, "speed_km_per_s": 1.5, "lifetime_ps": 100, "percent_of_heat": 1.4}, {"branch": 2, "at": "q = (1/17, 0, 0)", "equivalent_wavevectors": 2, "frequency_cm-1": 7, "speed_km_per_s": 1.5, "lifetime_ps": 100, "percent_of_heat": 1.4}, {"branch": 1, "at": "q = (1/17, 1/9, 1/9)", "equivalent_wavevectors": 8, "frequency_cm-1": 11, "speed_km_per_s": 1.5, "lifetime_ps": 31, "percent_of_heat": 1.4}, {"branch": 2, "at": "q = (0, 0, 1/9)", "equivalent_wavevectors": 2, "frequency_cm-1": 7, "speed_km_per_s": 1.2, "lifetime_ps": 120, "percent_of_heat": 1.3}, {"branch": 1, "at": "q = (0, 1/9, 1/9)", "equivalent_wavevectors": 4, "frequency_cm-1": 10, "speed_km_per_s": 1.2, "lifetime_ps": 67, "percent_of_heat": 1.2}, {"branch": 1, "at": "q = (0, 1/9, 0)", "equivalent_wavevectors": 2, "frequency_cm-1": 7, "speed_km_per_s": 1.3, "lifetime_ps": 100, "percent_of_heat": 1.2}], "heat_capacity_weighted_anharmonic_linewidth_percent_of_frequency": 5.7, "that_linewidth_without_four_phonon_scattering_percent": 3.0, "cubic_forces_at_classical_thermal_displacements_percent_of_harmonic": 26, "four_phonon_percent_of_heat_carrying_phonons_scattering": 37, "tunnelling_percent_of_conductivity": 13}, "structure": {"cell": {"a": 4.162, "b": 7.18, "c": 6.78}, "sites": [["Hg", "2a", 0, 0.0849, 0], ["Cd", "2a", 0, 0.4174, 0.4981], ["S", "2a", 0, 0.0846, 0.6222], ["S", "2a", 0, 0.4207, 0.1242]], "relaxed_in": "r²SCAN+rVV10", "starting_structure": "a calculated one from the Alexandria database"}, "ground_state": {"method": "r²SCAN+rVV10", "program": "dft", "energy_above_hull_meV_per_atom": 25, "magnetic_order": "none"}, "notes_on_the_results": {"notes": ["The conductivity would be 86% higher without four-phonon scattering, and 2% lower in the relaxation-time approximation. The rise without four-phonon scattering is more than those collisions' share suggests, partly since it rests on modes with little other scattering, which are sampled coarsely.", "Our own correction for the longest sound waves, which phono3py's mesh samples poorly, gives 7% of the conductivity.", "Tunnelling isn't calculated again for the mean values without four-phonon scattering, with one isotope of each element and in grains, but is held at 0.12 W/(m K).", "By the fitted force constants, the lowest optical mode at Γ is 19 cm⁻¹, moving the atoms mostly along a, with 93% of its kinetic energy on Hg; and the lowest mode of the waves that double the cell, at q = (1/2, 1/2, 1/2), is 17 cm⁻¹, with 94% of its kinetic energy on Hg. Under 40 cm⁻¹ the fit can be off by tens of cm⁻¹, and can hide a weak instability.", "At 300 K its phonons are strongly damped. Heat then also shifts their frequencies, which is left out, and can change the value by a third or more.", "The fitted force constants give no imaginary phonon.", "Its harmonic spectrum, by frozen waves, leaves it unsettled whether any mode is imaginary."]}, "run_times": {"this_property": ["Drawing of randomly displaced supercells: 1 s on 4 vCPUs (AMD EPYC).", "r²SCAN+rVV10 single point, 138 runs: from 7 s (32 atoms, 2×2×2 k-mesh) to 29 s (40 atoms, 3×3×3 k-mesh) on 16 vCPUs (AMD EPYC), summing to 27 min.", "r²SCAN+rVV10 single point, 44 runs: from 14 s (24 atoms, 2×2×2 k-mesh) to 29 s (24 atoms, 12 k-points) on 4 vCPUs (AMD EPYC), summing to 15 min.", "r²SCAN DFPT permittivity and Born charges with their ground state (8 atoms, 180 k-points, further k-points of its own for the field's response): 51 s on 16 vCPUs (AMD EPYC).", "phono3py and FourPhonon, phonon Boltzmann transport with three-phonon scattering and randomly sampled four-phonon processes, after a fit of force constants to given forces (8 atoms, 1,377 three-phonon q-points): 4.8 min on 16 vCPUs (AMD EPYC).", "Together these used 9.7 vCPU-hours."]}}